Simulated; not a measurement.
{"formula": "LaHTe", "space_group": "P-6m2", "property": "relaxed structure and formation energy", "method": {"name": "r²SCAN", "program": "dft", "known_error": "On compounds other than oxides and halides in our tests, it missed measured formation enthalpies by 0.06 eV per atom and volumes by 1.6% on average. Its competing phases and elements may have used any of our builds. Put on one zero, their energies agreed within 0.13 meV per atom in nine of ten, but about one magnetic run in fifty ended in another state."}, "notes": ["A learned potential took the relaxation's first steps, and DFT finished it. No distortion of lower symmetry was looked for, except any that an order of spins or orbitals brings, so the crystal may be unstable against one.", "The values with spin–orbit coupling rest on a further run, with no atom moved. All the others leave it out.", "The hull is built from a list of measured and predicted phases of these elements, in the same method. Most of those were relaxed by a learned potential and then loosely by DFT, which in a few left the potential's cell as it was.", "The formation energy leaves out zero-point energy, which matters with so much hydrogen.", "The formation energy is relative to double hcp La, H₂ molecules and trigonal Te.", "Our list of phases has no other structure of this formula, so none was compared.", "The gap in r²SCAN is typically 20 to 30% too narrow, by our tests.", "With spin–orbit coupling a gap in r²SCAN is usually too narrow, so it needn't be nearer the real one than the gap without."], "values": {"formation_energy_eV_per_atom": -1.489, "energy_above_hull_meV_per_atom": 0, "cohesive_energy_eV_per_atom": 4.33, "band_gap_eV": 2.12, "gap_is_direct": false, "least_direct_gap_eV": 2.43, "density_g_per_cm3": 6.41, "volume_Å3_per_atom": 23.11, "magnetic_order": "none", "formation_energy_with_spin_orbit_eV_per_atom": -1.485, "band_gap_with_spin_orbit_eV": 2.01, "least_direct_gap_with_spin_orbit_eV": 2.25, "dimensions_of_bonding": 3, "is_polar": false, "nearest_neighbours_Å": {"La–H": 2.45, "La–Te": 3.31}, "neighbours": {"La": "3 H at 2.45 Å and 6 Te at 3.31 Å [LaH₃Te₆ tricapped trigonal prism]", "H": "3 La at 2.45 Å", "Te": "6 La at 3.31 Å"}, "lowest_mixture_of_other_formulas": [{"formula": "La2H4Te", "space_group": "R-3m", "share_of_atoms": 0.583, "formation_energy_eV_per_atom": -1.032, "structure_is_from": "Alexandria"}, {"formula": "La2Te3", "space_group": "Pnma", "share_of_atoms": 0.417, "formation_energy_eV_per_atom": -1.886, "structure_is_by_analogy": true}], "energy_above_that_mixture_meV_per_atom": -101}, "structure": {"cell": {"a": 4.243, "c": 4.446}, "sites": [["La", "1a", 0, 0, 0], ["H", "1c", "1/3", "2/3", 0], ["Te", "1f", "2/3", "1/3", 0.5]], "relaxed_in": "r²SCAN", "before_relaxation": {"source": "a calculated one from the Open Quantum Materials Database", "space_group": "P-6m2", "cell": {"a": 4.228, "c": 4.405}, "sites": [["La", "1a", 0, 0, 0], ["H", "1c", "1/3", "2/3", 0], ["Te", "1f", "2/3", "1/3", 0.5]]}}, "notes_on_the_results": {"notes": ["Through its 3 H and 6 Te, La shares faces with 8 La, and corners with 12 La.", "The relaxed crystal is itself among the listed phases, one from OQMD.", "No moments survive from a start with parallel spins.", "The band gap is indirect, from A to Γ. The least direct gap lies at Γ."]}, "run_times": {"relaxation_and_ground_state": ["The learned potential PET-MAD, first guess at the structure, which DFT may not use (3 atoms): 13 s on 4 vCPUs (AMD EPYC).", "r²SCAN single point, 3 runs (3 atoms): from 3 s (5×5×5 k-mesh) to 8 s (9×9×9 k-mesh) on 4 vCPUs, summing to 18 s.", "r²SCAN relaxation (3 atoms, 135 k-points, 5 steps): 6 s on 4 vCPUs (AMD EPYC).", "r²SCAN single point with band energies, 2 runs (3 atoms, 135 k-points): 6 s (bands at 13 k-points) and 8 s (bands at 89 k-points) on 4 vCPUs (AMD EPYC).", "r²SCAN+SOC single point with band energies, 2 runs (3 atoms, 5×5×5 k-mesh): 5 s (bands at 8 k-points) and 6 s (with a search for the band edges over many further k-points) on 4 vCPUs (Intel Xeon).", "Together these used 4.1 vCPU-minutes."]}}